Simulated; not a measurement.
{"formula": "Sr2Ag6ZnGa", "space_group": "C2/m", "property": "plasma frequency and Fermi velocity", "method": {"name": "r²SCAN", "program": "The DFT code and BoltzTraP2 26.3.1", "known_error": "In our tests on 28 metals, its plasma frequencies missed the measured ones by 13% in the median and were mostly too high, most of all in the magnets Fe and FeSn, at 1.7 and 2.6 times the measured."}, "notes": ["BoltzTraP2 interpolated the bands from 5116 irreducible k-points. The sums over the Fermi surface are at 300 K, without spin–orbit coupling. The plasma frequency is Drude's, unscreened. All electrons are taken to have one mean free path λ, which isn't calculated. Correlations that make electrons heavier are left out."], "values": {"plasma_frequency_eV": 4.06, "rms_fermi_velocity_1e5_m_per_s": 5.97, "resistivity_times_mean_free_path_1e-16_ohm_m2": 19.2, "lowest_plasma_frequency_eV": 3.45, "highest_plasma_frequency_eV": 4.98, "resistivity_times_mean_free_path_along_best_axis_1e-16_ohm_m2": 13.6, "resistivity_times_mean_free_path_along_worst_axis_1e-16_ohm_m2": 25.7}, "structure": {"cell": {"a": 12.908, "b": 5.684, "c": 8.728, "beta": 132.46}, "sites": [["Sr", "4i", 0.2481, 0, 0.7013], ["Ag", "4i", 0.2486, 0, 0.1044], ["Ag", "8j", 0.0147, 0.2491, 0.7647], ["Zn", "2a", 0, 0, 0], ["Ga", "2d", 0, 0.5, 0.5]], "relaxed_in": "r²SCAN", "starting_structure": "a calculated one from the Alexandria database"}, "ground_state": {"method": "r²SCAN", "program": "dft", "energy_above_hull_meV_per_atom": 101, "magnetic_order": "none"}, "notes_on_the_results": {"notes": ["The plasma frequency is 4.98 eV at 10° from c, 3.58 along b and 3.45 at 10° from the normal to the bc plane, with a root mean square of 4.06. On their own k-mesh, these sums have 0.42 states per eV and atom at the Fermi level.", "The resistivity times λ is 13.6 × 10⁻¹⁶ Ω m² at 12° from c, 22.9 along b and 25.7 at 12° from the normal to the bc plane, with a harmonic mean of 19.2."]}, "run_times": {"this_property": ["r²SCAN single point with band energies, 14 runs (10 atoms, 180 k-points): from 8 s (bands at 95 k-points) to 51 s (bands at 1,023 k-points) on 16 vCPUs, summing to 7.1 min.", "BoltzTraP2, band interpolation and Boltzmann transport, 4 runs (10 atoms, 5 bands): from 4 s (95 irreducible k-points) to 14 s (1,721 irreducible k-points) on 4 vCPUs (AMD EPYC), summing to 28 s.", "BoltzTraP2, band interpolation and Boltzmann transport (10 atoms, 5 bands, 5,116 irreducible k-points): 89 s on 32 vCPUs (AMD EPYC).", "Together these used 2.7 vCPU-hours."]}}